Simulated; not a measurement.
{"formula": "CsBiGeS4", "space_group": "P2_1/c", "property": "relaxed structure and ground state", "method": {"name": "r²SCAN", "program": "dft", "spin_orbit_shift_from": {"band gap": "r²SCAN+SOC", "formation energy": "r²SCAN+SOC"}, "in_general": "The crystal is relaxed with density functional theory in a plane-wave PAW code, using r²SCAN, a meta-GGA functional, with spin. DFT starts from a learned potential's guess (PET-MAD or PET-OMat) where that lies near the starting structure, and from the starting structure too where the guess goes far. A few collinear magnetic orders are tried wherever a moment survives, and the relaxation keeps the starting symmetry unless such an order lowers it. All this is at 0 K, for perfectly ordered crystals, without zero-point energy, spin–orbit coupling, a Hubbard U or long-range dispersion forces."}, "values": {"volume_Å3_per_atom": 29.72, "density_g_per_cm3": 4.33, "formation_energy_eV_per_atom": -0.778, "cohesive_energy_eV_per_atom": 3.44, "band_gap_eV": 2.28, "least_direct_gap_eV": 2.41, "formation_energy_with_spin_orbit_eV_per_atom": -0.731, "band_gap_with_spin_orbit_eV": 1.9, "magnetic_order": "none"}, "structure": {"cell": {"a": 6.643, "b": 6.975, "c": 19.323, "beta": 111.65}, "sites": [["Cs", "4e", 0.2167, 0.2473, 0.4664], ["Bi", "4e", 0.3162, 0.689, 0.2765], ["Ge", "4e", 0.1225, 0.2246, 0.6626], ["S", "4e", 0.1507, 0.1655, 0.7799], ["S", "4e", 0.2235, 0.7462, 0.4065], ["S", "4e", 0.2971, 0.5188, 0.1391], ["S", "4e", 0.3015, 0.0156, 0.1512]], "relaxed_in": "r²SCAN", "starting_structure": "a measured one from the Crystallography Open Database", "before_relaxation": {"space_group": "P2_1/c", "cell": {"a": 6.547, "b": 6.928, "c": 18.888, "beta": 110.17}, "sites": [["Cs", "4e", 0.2272, 0.2452, 0.4649], ["Bi", "4e", 0.3212, 0.6867, 0.2776], ["Ge", "4e", 0.1243, 0.2187, 0.6595], ["S", "4e", 0.1519, 0.1623, 0.779], ["S", "4e", 0.2212, 0.7455, 0.409], ["S", "4e", 0.2991, 0.5276, 0.1351], ["S", "4e", 0.3047, 0.0183, 0.148]]}}, "measured": ["Measured at 153 K: a = 6.547 Å, b = 6.928 Å, c = 18.888 Å and β = 110.17° (Yao et al., Inorganic Chemistry, 2002; COD 4319065). The relaxed volume is 3.5% larger. In the measured cell, the relaxed fractional coordinates put every atom within 0.11 Å of its measured place."], "notes_on_the_results": {"notes": ["Relaxed CsBiGeS₄: space group P2_1/c, 28 atoms in the primitive cell, 29.72 Å³ per atom, 4.33 g/cm³", "Neighbours: Cs has 8 S at 3.52 to 3.84 Å [1 more S at 4.46 Å]. Bi has 7 S at 2.69 to 3.39 Å. Ge has 4 S (2 at 2.20, 1 at 2.22 and 1 at 2.24 Å) [GeS₄ tetrahedron, angles 102 to 117°]. S1 has 1 Ge at 2.24 Å, 2 Bi at 2.72 and 3.06 Å and 1 Cs at 3.52 Å. S2 has 1 Ge at 2.20 Å, 1 Bi at 2.83 Å (Ge–S–Bi 90°) and 3 Cs (1 at 3.62, 1 at 3.67 and 1 at 3.69 Å). S3 and S4 have 1 Ge at 2.20 to 2.22 Å, 2 Bi (1 at 2.69 to 2.87 and 1 at 3.30 to 3.39 Å) and 2 Cs at 3.63 to 3.84 Å. The shortest Bi–Ge distance is 3.52 Å.", "Formation energy: −0.778 eV per atom, from bcc Cs (space group Im-3m), rhombohedral Bi (space group R-3m), Ge (space group Fd-3m) and orthorhombic S₈ (space group Fddd).", "Magnetism: no moments survive from a start with parallel spins.", "Band gap (r²SCAN): 2.28 eV, indirect, from a point near k = (0.24, 0.17, 0.08) to the zone-boundary point k = (0.5, 0, −1). At their nearest, the two edges' k-points lie 0.30 Å⁻¹ apart. The least direct gap is 2.41 eV, at the zone-boundary point k = (0.5, 0, −1). Here k is in the reciprocal axes of the conventional cell.", "Band gap in r²SCAN, with spin–orbit coupling: 1.90 eV, against 2.28 eV without it. With it the least direct gap is 2.02 eV.", "In r²SCAN the coupling raises the formation energy by 0.047 eV per atom, to −0.731."]}, "run_times": {"this_calculation": ["r²SCAN single point, 2 runs (28 atoms): 11 s (12 k-points, spin-polarised) and 19 s (60 k-points) on 16 vCPUs.", "r²SCAN single point (28 atoms, 9 k-points): 18 s on 4 vCPUs (Intel Xeon).", "r²SCAN relaxation (28 atoms, 12 k-points, 9 steps): 24 s on 16 vCPUs (Intel Xeon).", "r²SCAN single point with band energies, 2 runs (28 atoms, 12 k-points): 19 s (bands at 58 k-points) and 29 s (bands at 26 k-points) on 16 vCPUs.", "r²SCAN+SOC single point with band energies, 2 runs (28 atoms, 9 k-points): 22 s (bands at 13 k-points) and 27 s (with a search for the band edges over many further k-points) on 16 vCPUs (AMD EPYC).", "Together these used 41 vCPU-minutes."]}}